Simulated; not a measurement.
{"property": "formation energy and charge levels of a defect in a 2D semiconductor or insulator", "host": "monolayer phosphorene (black phosphorus)", "formula": "P", "defect": "the atoms of O₂ on a site of P", "symbol": "O₂_P", "series": ["Groups on a site of P, in monolayer phosphorene, with what is put in changing", "Monolayers with O₂ on the site of an atom, with the host changing"], "method": "Plane-wave PAW DFT in our DFT code, on a free-standing monolayer that repeats only in its plane, with no symmetry and no vibrations. r²SCAN+rVV10 made 93 rough relaxations in a cell of 48 sites at one k-point, from different sites, remade bonds, random moves and net spins, and from the lowest neutral shapes among 120 relaxations in the learned potential PET-MAD and in another. r²SCAN+rVV10 relaxed the lowest few at each charge in the main cell of 144 sites at Γ, and HSE06, which has no dispersion here, relaxed the lowest few of those, and each charge's shape at the next. r²SCAN+rVV10 also tried HSE06's lowest. rev-vdW-DF2 relaxed only r²SCAN+rVV10's lowest, or failing that HSE06's. Each of these three functionals has its own lattice, which is held. Forces were brought under 0.025 eV/Å. The charges from −2 to +2 were tried. The screened hybrid is a single point on HSE06's structure. It is r²SCAN with a share of exact exchange that follows the sheet's calculated screening, from 7% at short range to 100% at long range. Spin–orbit coupling is only in the values that name it, which are single points with any moment along the normal. Each listed charge's lowest state in the main cell was tested by our DFT code's search for lower electronic states. A charged cell is corrected to a lone defect by our own form of the dielectric-slab correction (after Komsa and others, Phys. Rev. X 4, 031044), with r²SCAN+rVV10's static polarisabilities and the far atoms' potentials.", "lab_check_and_known_error": "This kind missed its lab check for levels, sites and ionisation energies, and passed it for the type of doping. The levels were measured by tunnelling in Mo and W dichalcogenides on substrates, while these sheets are free, and are themselves uncertain by 0.1 to 0.35 eV. With spin–orbit shifts added, HSE06's one-electron levels missed 21 measured depths by 0.30 eV on average (14% of the gap, against a mark of 10%), mostly by being shallower, and ordered 87% of clearly different pairs rightly. Its charge transition levels missed 12 by 0.29 eV (15%), the screened hybrid's by 0.27 (14%), and both ordered only 55% rightly. HSE06 had the measured type of doping in 24 of 26 cases, and the site, shape or spin in 10 of 14, some of them measured on thicker crystals, and two hosts' ionisation energies missed by 3% on average. Before doubtful measurements were set aside those were 25 of 29, 10 of 15 and, for three hosts, 6%. No formation energy was checked against a measurement. In r²SCAN+rVV10, and mostly in Mo and W dichalcogenides, a cell about twice as large moved formation energies and levels by 0.02 eV on average (under 1% of the mean energy or gap), though a shallow carrier's can move by 0.2. In that functional VASP repeated 49 formation energies to 0.02 eV on average (0.7% of their mean size), and 99 levels to under 0.01 eV (0.3% of the gap). In 59 cases from across this kind, a search with three times the starts found an HSE06 state that was over 0.1 eV lower (4% of a typical gap) at 10 of 195 charges, by up to 0.85 eV, though at none in a Mo or W dichalcogenide.", "definitions": "A defect counts as named while its guests stay near their sites and no other atom leaves its own by most of a bond. Other defects of the same atoms, such as swaps, weren't searched in full. Charge transition levels are thermodynamic, between the lowest shapes and spins found at each charge, and include the weakly screened energy of charging a sheet in vacuum. Of the band gaps, only the screened hybrid's and G₀W₀'s have that energy too, so a level just beyond another method's edge (a negative depth) can be inside a free sheet's gap. The screened hybrid's depths can be a few tenths of an eV too large, as its gap is mostly wider than G₀W₀'s and lacks spin–orbit coupling. A substrate or a dielectric would narrow the gap, and make donors and acceptors shallower. A carrier spreads over the cell if its mean weight on the outer half of the atoms is over 60% of that on all. A charge that is only such a carrier isn't counted, and a method that doesn't hold a charge has no value for its levels. A defect that is positive at mid-gap acts as a donor, and one that is negative as an acceptor, while a neutral one may still be a deep trap. There two charges are given where a level lies within 0.1 eV, and a neutral defect's spread carrier counts as given up. The screening length is 2π times the in-plane polarisability. One-electron levels are Kohn–Sham eigenvalues above that method's valence band, aligned by the far atoms with no charge correction. They're among the ten bands on either side of the last filled one, less those that spread over the cell. Without spin or spin–orbit coupling each holds two electrons. HSE06's solid reservoirs have r²SCAN+rVV10's cells, which are scaled to its own minimum unless they hold layers, chains or molecules. In a limit that is rich in one of the host's elements, the monolayer sets the other's, and no further compound is considered. A method in which the monolayer is unstable against its elements has no such limits. Heights count from the bent sheet, and nearest atoms are in Å from the defect's middle, with z along the normal. Moments are Hirshfeld's. A small v is a vacancy.", "notes": ["At the charge +2, r²SCAN+rVV10 didn't hold a further hole at the defect.", "At the charge -2, r²SCAN+rVV10 didn't hold a further electron at the defect."], "host_values": {"lattice_constants_Å": {"HSE06": [3.284, 4.583], "r²SCAN+rVV10": [3.288, 4.587], "rev-vdW-DF2": [3.309, 4.541]}, "bonds_in_HSE06_Å": {"P–P": [2.2, 2.23]}, "band_gap_eV": {"HSE06": 1.6, "screened hybrid": 2.15, "r²SCAN+rVV10": 1.03, "rev-vdW-DF2": 0.78, "r²SCAN+rVV10 with spin–orbit coupling": 1.03, "G₀W₀ from r²SCAN, on HSE06's structure": 2.18}, "valence_band_from_the_vacuum_eV": {"HSE06": -5.46, "screened hybrid": -5.76, "r²SCAN+rVV10": -5.2, "rev-vdW-DF2": -5.16, "r²SCAN+rVV10 with spin–orbit coupling": -5.2}, "static_screening_length_in_r²SCAN+rVV10_Å": 32.4}, "formation_energy_when_neutral_eV": {"from O₂ gas and black P": {"HSE06": -3.26, "r²SCAN+rVV10": -3.71, "rev-vdW-DF2": -3.6}, "with P from the monolayer itself": {"HSE06": -3.25, "r²SCAN+rVV10": -3.61, "rev-vdW-DF2": -3.5}}, "charge_with_the_Fermi_level_at_mid_gap": {"HSE06": "0", "screened hybrid": "0", "r²SCAN+rVV10": "0", "rev-vdW-DF2": "0"}, "charges_stable_within_the_gap": {"HSE06": [0, -1], "screened hybrid": [1, 0, -1]}, "charge_transition_levels": [{"transition": "(+1/0)", "from_the_vacuum_eV": {"HSE06": -5.5, "screened hybrid": -5.58, "r²SCAN+rVV10": -5.52, "rev-vdW-DF2": -5.43, "r²SCAN+rVV10 with spin–orbit coupling": -5.52}, "above_the_valence_band_eV": {"HSE06": -0.04, "screened hybrid": 0.18, "r²SCAN+rVV10": -0.32, "rev-vdW-DF2": -0.28, "r²SCAN+rVV10 with spin–orbit coupling": -0.33}, "below_the_conduction_band_eV": {"HSE06": 1.64, "screened hybrid": 1.97, "r²SCAN+rVV10": 1.36, "rev-vdW-DF2": 1.06, "r²SCAN+rVV10 with spin–orbit coupling": 1.36}}, {"transition": "(0/-1)", "from_the_vacuum_eV": {"HSE06": -4.18, "screened hybrid": -4.19, "r²SCAN+rVV10": -4.21, "rev-vdW-DF2": -4.33, "r²SCAN+rVV10 with spin–orbit coupling": -4.21}, "above_the_valence_band_eV": {"HSE06": 1.28, "screened hybrid": 1.57, "r²SCAN+rVV10": 0.98, "rev-vdW-DF2": 0.83, "r²SCAN+rVV10 with spin–orbit coupling": 0.98}, "below_the_conduction_band_eV": {"HSE06": 0.32, "screened hybrid": 0.58, "r²SCAN+rVV10": 0.05, "rev-vdW-DF2": -0.04, "r²SCAN+rVV10 with spin–orbit coupling": 0.05}}], "agreement_of_the_methods": "HSE06, r²SCAN+rVV10 and rev-vdW-DF2 agree on the sign of the formation energy from the elements, and span 0.45 eV, or 12% of the largest. HSE06, screened hybrid, r²SCAN+rVV10 and rev-vdW-DF2 agree on its charge at mid-gap. From the vacuum, the 4 functionals' (+1/0) levels span 0.15 eV, or 9% of HSE06's gap. From the vacuum, the 4 functionals' (0/-1) levels span 0.15 eV, or 9% of HSE06's gap.", "states": [{"charge": 1, "method": "HSE06", "net_spin_μB": 0, "structure": "One O lies 0.68 Å inwards and 0.38 Å sideways from a site of P, with 2 P at 1.62 and 1.69 Å. From it, that site's other neighbours are 1 P at 3.15 Å. One O lies 0.91 Å beyond the sheet's outer plane of atoms, leaning from its nearest atom, with 1 P at 1.47 Å. Around a taken site of P, P–P has closed from 3.50 to 3.00 Å. Of the host's atoms, these have drawn together: P–P from 3.50 to 2.20 Å. The sheet bends by 0.5 Å across the cell.", "Bader_charges_e": ["O -1.56", "O -1.46"], "one_electron_levels_in_the_gap_eV": {"HSE06": ["1.06: empty, 99% on P", "1.55: empty, 100% on P"], "r²SCAN+rVV10 with spin–orbit coupling": ["0.54 (×2): empty"]}, "charge_correction_eV": 0.58, "nearest_atoms": ["O -0.38 -0.91 0.39", "O 0.38 0.91 2.02", "P 0.73 0.20 0.78", "P -0.64 -1.72 -1.08", "P -2.80 0.95 1.15", "P 2.52 -1.07 0.99", "P 0.83 1.47 -1.06", "P -0.79 3.70 1.33", "P 0.90 -3.29 -1.14", "P -2.35 -3.08 -0.91", "P -4.04 -0.90 1.23", "P -2.34 1.46 -0.97"], "next_states_found": [{"higher_by_eV": {"HSE06": 0.32}, "net_spin_μB": 0, "structure": "One O lies 0.18 Å inwards and 0.72 Å sideways from a site of P, with 2 P at 1.63 and 1.72 Å. From it, that site's other neighbours are 1 P at 3.07 Å. One O lies 1.05 Å beyond the sheet's outer plane of atoms, in line with a site of P on the sheet's far side along the normal, with 1 P at 1.47 Å. The sheet bends by 0.2 Å across the cell."}]}, {"charge": 0, "method": "HSE06", "net_spin_μB": 1, "structure": "One O lies 0.67 Å inwards and 0.43 Å sideways from a site of P, with 2 P at 1.62 and 1.69 Å. From it, that site's other neighbours are 1 P at 3.08 Å. One O lies 0.93 Å beyond the sheet's outer plane of atoms, leaning from its nearest atom, with 1 P at 1.47 Å. Around a taken site of P, P–P has closed from 3.50 to 2.99 Å. The sheet bends by 0.2 Å across the cell.", "largest_moments_μB": ["P 0.62", "P 0.08", "P 0.07"], "Bader_charges_e": ["O -1.56", "O -1.46"], "one_electron_levels_in_the_gap_eV": {"HSE06": ["1.17: down, empty, 95% on P, 5% on O"], "r²SCAN+rVV10 with spin–orbit coupling": ["0.69: empty"]}, "nearest_atoms": ["O -0.40 -0.92 0.36", "O 0.40 0.92 1.95", "P 0.71 0.21 0.71", "P -0.68 -1.72 -1.11", "P -2.71 0.86 1.35", "P 2.49 -1.05 0.91", "P 0.74 1.42 -1.16", "P 0.84 -3.31 -1.15", "P -0.87 3.70 1.14", "P -2.41 -3.06 -0.91", "P -4.15 -0.79 1.19", "P -2.54 1.39 -0.78", "P 0.85 -4.02 0.97", "P 2.50 -1.85 -1.18"], "next_states_found": [{"higher_by_eV": {"HSE06": 0.09}, "net_spin_μB": 1, "structure": "One O lies 1.06 Å beyond the sheet's outer plane of atoms, in line with a site of P on the sheet's far side along the normal, with 1 P at 1.47 Å. One O lies 0.07 Å inwards and 0.76 Å sideways from a site of P, with 2 P at 1.62 and 1.71 Å. From it, that site's other neighbours are 1 P at 3.12 Å. The sheet bends by 0.2 Å across the cell."}, {"higher_by_eV": {"HSE06": 0.39}, "net_spin_μB": 1, "structure": "One O lies 0.63 Å inwards and 0.42 Å sideways from a site of P, with 2 P at 1.62 and 1.69 Å. From it, that site's other neighbours are 1 P at 3.19 Å. One O lies 0.95 Å beyond the sheet's outer plane of atoms, leaning from its nearest atom, with 1 P at 1.47 Å. Around a taken site of P, P–P has closed from 3.50 to 2.98 Å. Of the host's atoms, these have drawn together: P–P from 3.50 to 2.22 Å. The sheet bends by 0.4 Å across the cell."}]}, {"charge": -1, "method": "HSE06", "net_spin_μB": 0, "structure": "One O lies 0.45 Å inwards and 0.64 Å sideways from a site of P, with 2 P at 1.62 and 1.67 Å. From it, that site's other neighbours are 1 P at 3.05 Å. One O lies 1.16 Å beyond the sheet's outer plane of atoms, leaning from its nearest atom, with 1 P at 1.46 Å. Around a taken site of P, P–P has closed from 3.50 to 2.93 Å.", "Bader_charges_e": ["O -1.57", "O -1.46"], "one_electron_levels_in_the_gap_eV": {"HSE06": ["0.60: filled, 96% on P"], "r²SCAN+rVV10 with spin–orbit coupling": ["0.53 (×2): filled"]}, "charge_correction_eV": 0.64, "nearest_atoms": ["O -0.40 -0.96 0.58", "O 0.40 0.96 2.17", "P 0.57 0.30 0.88", "P -0.81 -1.54 -0.94", "P -2.68 1.02 1.02", "P 2.41 -0.90 0.92", "P 0.70 -3.15 -1.14", "P 0.52 1.50 -1.03", "P 0.73 -3.88 0.97", "P -2.53 -2.90 -0.85", "P -4.23 -0.49 1.12", "P 2.37 -1.69 -1.17", "P -1.06 3.82 1.07"]}], "lowest_neutral_shapes_of_the_search": [{"method": "r²SCAN+rVV10, roughly, in the small cell", "above_the_lowest_eV": 0.0, "net_spin_μB": 1, "structure": "One O lies 0.71 Å inwards and 0.41 Å sideways from a site of P, with 2 P at 1.63 and 1.70 Å. From it, that site's other neighbours are 1 P at 3.05 Å. One O lies 0.88 Å beyond the sheet's outer plane of atoms, leaning from its nearest atom, with 1 P at 1.47 Å. Around a taken site of P, P–P has closed from 3.51 to 3.01 Å. The sheet bends by 0.1 Å across the cell."}, {"method": "r²SCAN+rVV10, roughly, in the small cell", "above_the_lowest_eV": 0.15, "net_spin_μB": 1, "structure": "One O lies 1.04 Å beyond the sheet's outer plane of atoms, in line with a site of P on the sheet's far side along the normal, with 1 P at 1.48 Å. One O lies 0.06 Å inwards and 0.78 Å sideways from a site of P, with 2 P at 1.63 and 1.72 Å. From it, that site's other neighbours are 1 P at 3.13 Å. The sheet bends by 0.1 Å across the cell."}, {"method": "r²SCAN+rVV10, roughly, in the small cell", "above_the_lowest_eV": 0.32, "net_spin_μB": 1, "structure": "One O lies 0.92 Å beyond the sheet's outer plane of atoms, leaning from its nearest atom, with 1 P at 1.47 Å. One O lies 0.66 Å inwards and 0.39 Å sideways from a site of P, with 2 P at 1.63 and 1.70 Å. From it, that site's other neighbours are 1 P at 3.17 Å. Around a taken site of P, P–P has closed from 3.51 to 3.00 Å. Of the host's atoms, these have drawn together: P–P from 3.51 to 2.22 Å. The sheet bends by 0.3 Å across the cell."}, {"method": "r²SCAN+rVV10, roughly, in the small cell", "above_the_lowest_eV": 0.48, "net_spin_μB": 1, "structure": "One P lies 0.10 Å inwards and 1.18 Å sideways from a site of P, with 1 O at 1.68 Å and 2 P at 2.26 and 2.33 Å. From it, that site's other neighbours are 1 P at 3.28 Å. One O lies 1.08 Å beyond the sheet's outer plane of atoms, in line with a site of P on the sheet's far side along the normal, with 1 P at 1.48 Å. One O lies 0.63 Å inwards and 0.51 Å sideways from a site of P, with 2 P at 1.62 and 1.68 Å. From it, that site's other neighbours are 1 P at 3.06 Å. Those two sites are 2.20 Å apart, in one plane of atoms. The sheet bends by 0.2 Å across the cell."}], "run_times": ["r²SCAN+rVV10 single point in our DFT code (48 atoms): 12 s on 4 vCPUs (AMD EPYC).", "r²SCAN+rVV10 rough relaxations of the search, up to eight in turn, in our DFT code, 17 runs (49 atoms): 67 to 1,196 s each on 4 vCPUs (AMD EPYC, Intel Xeon).", "relaxations with a learned potential, and not DFT (49 atoms): 19 s on one shared H100.", "relaxations with the learned potential PET-MAD, and not DFT (49 atoms): 202 s on 16 vCPUs (AMD EPYC).", "r²SCAN+rVV10 single point in our DFT code, 5 runs (144 to 145 atoms): 41 to 133 s each on 16 vCPUs (AMD EPYC).", "r²SCAN+rVV10 relaxation in our DFT code, 12 runs (145 atoms): 139 to 691 s each on 16 vCPUs (AMD EPYC, Intel Xeon).", "HSE06 single point in our DFT code (144 atoms): 12 s on one H200.", "HSE06 relaxation in our DFT code, 7 runs (145 atoms): 19 to 47 s each on one H200.", "HSE06 relaxation in our DFT code (145 atoms): 948 s on 16 vCPUs (Intel Xeon).", "HSE06 search for a lower electronic state in our DFT code, 3 runs (145 atoms): 37 to 47 s each on one H200.", "r²SCAN+rVV10 search for a lower electronic state in our DFT code, 4 runs (145 atoms): 224 to 420 s each on 16 vCPUs (AMD EPYC, Intel Xeon).", "r²SCAN+rVV10 search for a lower electronic state in our DFT code, in which at least one calculation stopped for want of memory (145 atoms): 208 s on 16 vCPUs (Intel Xeon).", "r²SCAN+rVV10 search for a lower electronic state in our DFT code (145 atoms): 361 s on 60 vCPUs (Intel Xeon).", "screened hybrid single point in our DFT code (144 atoms): 36 s on one H200.", "screened hybrid single point with a search for a lower electronic state in our DFT code, 3 runs (145 atoms): 54 to 121 s each on one H200.", "rev-vdW-DF2 single point in our DFT code (144 atoms): 42 s on 16 vCPUs (AMD EPYC).", "rev-vdW-DF2 relaxation with a search for a lower electronic state in our DFT code, 3 runs (145 atoms): 173 to 367 s each on 16 vCPUs (AMD EPYC).", "r²SCAN+rVV10 spin–orbit single point in our DFT code (144 atoms): 17 s on one H200.", "r²SCAN+rVV10 spin–orbit single point with a search for a lower electronic state in our DFT code, 3 runs (145 atoms): 16 to 30 s each on one H200.", "HSE06 search for a lower electronic state in our DFT code (145 atoms): 1,449 s on 32 vCPUs (Intel Xeon)."]}